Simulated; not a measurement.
{"formula": "LiSr8", "space_group": "I4/mmm", "property": "orbital make-up of the electronic states", "method": {"name": "r²SCAN, with Löwdin's projections of the states", "program": "our DFT code", "known_error": "In our tests on 61 crystals, our DFT code and VASP agreed within 0.05 eV on a centre and 1 point on a share nine times in ten, but another choice of orbitals often changes a share by 10 to 60% of itself, and typically moves a centre by 0.1 eV, or by 0.3 for an early metal's d and 0.7 for a metal's p."}, "notes": ["Our DFT code projects the states on free atoms' orbitals, made orthogonal by Löwdin's method, and our own script averages over energy, so counts and shares are approximate.", "Densities of states are of both spins, and are converged to about 5%, except beside narrow peaks and in dips. Those at the Fermi level are averaged over about 0.1 eV, so beside a steep edge they take in its tail.", "The rest of the states lies in shells that aren't named, such as most elements' outer s, or in no orbital, as between the atoms. Most metals' empty p shells aren't projected on, so their neighbours' counts and shares take in part of that weight.", "The empty d shell of Sr is projected on for the shares, and not for the counts.", "The d shell of Sr is wide enough to take in part of the neighbours' states, so its weight at the Fermi level can be too high."], "caution": "The crystal's structure or ground state is in some doubt; see the notes after the results.", "structure": {"cell": {"a": 14.25, "c": 4.707}, "sites": [["Li", "2a", 0, 0, 0], ["Sr", "8h", 0.3426, 0.3426, 0], ["Sr", "8i", 0.3358, 0, 0]], "relaxed_in": "r²SCAN", "starting_structure": "a calculated one from the Alexandria database"}, "values": {"states_at_the_fermi_level_per_eV_per_atom": 0.74, "mean_states_per_eV_per_atom_in_ranges_from_the_fermi_level": {"−1.5 to 0 eV": 0.84, "−0.3 to 0 eV": 0.99, "0 to 0.3 eV": 0.52, "0 to 1.5 eV": 1.34}, "shares_at_the_fermi_level_percent": {"Sr 4d": 83, "the rest": 17}, "states_at_the_fermi_level_per_eV_per_atom_of_its_element": {"Sr 4d": 0.69}}, "ground_state": {"method": "r²SCAN", "program": "our DFT code", "energy_above_hull_meV_per_atom": null, "magnetic_order": "antiferromagnetic", "kind_of_order_is_decided_in_this_method": false}, "notes_on_the_results": {"notes": ["This analysis names no shell of its elements.", "Within 1.5 eV of the Fermi level the density of states, per eV and atom and averaged over about 0.1 eV, is highest (1.84) at +0.55 eV. Within 1.5 eV of the Fermi level it is lowest (0.43) at +0.15 eV.", "The remaining notes are on the crystal's structure and ground state.", "The magnetic order is undecided, since the lowest states are too close to rank with confidence. The spin density's absolute value adds up to 3.80 μB per formula unit, and the moments within atomic spheres, without their signs, to 0.09. Before it's relaxed, this state lies 18.0 meV per atom below the one without spin. Another pattern of the spins is too close in energy to rank, so the pattern is in doubt, and with it the bands near the Fermi level. DFT often gives a metal weak moments that the real one lacks, so this one's may not be real.", "The lowest ferrimagnetic state lies 7.7 meV per atom above this one, with the full k-points and before either is relaxed.", "In its magnetic order, a distortion strains the crystal by up to 1.2% and shifts atoms by up to 0.07 Å, which is averaged out in the structure that is given.", "The energy above the hull has no value, since the competing phases weren't searched for spins that no one atom holds, which could lower them too."]}, "run_times": {"this_property": ["Our DFT code, r²SCAN single point with density of states (9 atoms, 8×8×8 k-mesh, 15×15×15 k-mesh for the density of states, spin-polarised): 38 min on 16 vCPUs (Intel Xeon).", "Our DFT code, r²SCAN single point with density of states (9 atoms, 8×8×8 k-mesh, 15×15×15 k-mesh for the density of states, spin-polarised): 19 min on 32 vCPUs (Intel Xeon).", "Together these used 20 vCPU-hours."]}}